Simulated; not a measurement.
{"formula": "Y3Ag", "space_group": "Immm", "property": "orbital make-up of the electronic states", "method": {"name": "r²SCAN, with Löwdin's projections of the states", "program": "our DFT code", "known_error": "In our tests on 61 crystals, our DFT code and VASP agreed within 0.05 eV on a centre and 1 point on a share nine times in ten, but another choice of orbitals often changes a share by 10 to 60% of itself, and typically moves a centre by 0.1 eV, or by 0.3 for an early metal's d and 0.7 for a metal's p."}, "notes": ["Our DFT code projects the states on free atoms' orbitals, made orthogonal by Löwdin's method, and our own script averages over energy, so counts and shares are approximate.", "A shell's centre is the mean energy of the middle 80% of its filled states, over all its element's atoms, and its marks are the means around their 10% and 90% points. Its count includes its share of the bonds, so a formally empty shell has one too.", "Energies are from the Fermi level, and states are counted down to −12 eV, or −17 for Y 4d. A shell may have gaps between its marks, so its centre is a mean and needn't be a level. Weight in a distant band can pull a mark far out, and the centre too.", "Densities of states are of both spins, and are converged to about 5%, except beside narrow peaks and in dips. Those at the Fermi level are averaged over about 0.1 eV, so beside a steep edge they take in its tail.", "The rest of the states lies in shells that aren't named, such as most elements' outer s, or in no orbital, as between the atoms. Most metals' empty p shells aren't projected on, so their neighbours' counts and shares take in part of that weight.", "The d shell of Y is wide enough to take in part of the neighbours' states, so its weight in the filled states and at the Fermi level can be too high."], "caution": "The crystal's structure or ground state is in some doubt; see the notes after the results.", "values": {"filled_shells": {"Y 4d": {"electrons_per_atom": 2.1, "centre_eV": -1.06, "lower_mark_eV": -3.3, "upper_mark_eV": -0.2}, "Ag 4d": {"electrons_per_atom": 9.7, "centre_eV": -5.13, "lower_mark_eV": -5.3, "upper_mark_eV": -4.9}}, "states_at_the_fermi_level_per_eV_per_atom": 1.19, "mean_states_per_eV_per_atom_in_ranges_from_the_fermi_level": {"−1.5 to 0 eV": 0.9, "−0.3 to 0 eV": 1.13, "0 to 0.3 eV": 0.93, "0 to 1.5 eV": 1.04}, "shares_at_the_fermi_level_percent": {"Y 4d": 84, "Ag 4d": 3, "the rest": 13}, "states_at_the_fermi_level_per_eV_per_atom_of_its_element": {"Y 4d": 1.34, "Ag 4d": 0.13}}, "structure": {"cell": {"a": 3.744, "b": 5.366, "c": 11.379}, "sites": [["Y", "2a", 0, 0, 0], ["Y", "4j", 0.5, 0, 0.2901], ["Ag", "2c", 0.5, 0.5, 0]], "relaxed_in": "r²SCAN", "starting_structure": "a calculated one from the Alexandria database"}, "ground_state": {"method": "r²SCAN", "program": "our DFT code", "energy_above_hull_meV_per_atom": 61, "magnetic_order": "none"}, "notes_on_the_results": {"notes": ["Within 1.5 eV of the Fermi level the density of states, per eV and atom and averaged over about 0.1 eV, is highest (1.41) at +0.45 eV. Within 1.5 eV of the Fermi level it is lowest (0.38) at −1.45 eV.", "The remaining notes are on the crystal's structure and ground state.", "Another structure of this formula, one from Alexandria in space group P4/mmm, lies 12 meV per atom below the crystal."]}, "run_times": {"this_property": ["Our DFT code, r²SCAN single point with density of states (4 atoms, 10×10×10 k-mesh, 18×18×18 k-mesh for the density of states): 30 s on 16 vCPUs (Intel Xeon)."]}}